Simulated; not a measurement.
{"formula": "BaBiO3", "space_group": "C2/m", "property": "Bader charges", "method": {"name": "r²SCAN, with Bader's analysis of the density", "program": "our DFT code", "known_error": "In our tests on over 100 crystals, our DFT code's and VASP's mean charges of an element differed by 0.01 e in the median, and by about 0.3 e at most, in perchlorates, where our DFT code's match a calculation with all the electrons."}, "notes": ["Sites are numbered by element in the order of the structure's list, and are given only where an element's atoms differ by 0.05 e or more.", "A Bader charge is not an oxidation state: in a salt it's usually smaller, and in an alloy it also counts how the atoms share the space.", "Our own script averages the atoms' charges, and gives any maximum of the density on a bond between two like atoms of a non-metal or metalloid to those atoms.", "The values leave out spin–orbit coupling."], "caution": "The crystal's structure or ground state is in some doubt; see the notes after the results.", "values": {"mean_charges_e": {"Ba": 1.6, "Bi": 2.25, "O": -1.28}, "charges_of_unlike_sites_e": {"Bi1": 2.02, "Bi2": 2.49}, "mean_basin_volumes_Å3": {"Ba": 23.9, "Bi": 14.5, "O": 14.8}}, "structure": {"cell": {"a": 10.641, "b": 6.15, "c": 6.207, "beta": 125.33}, "sites": [["Ba", "4i", 0.2489, 0, 0.7425], ["Bi", "2a", 0, 0, 0], ["Bi", "2d", 0, 0.5, 0.5], ["O", "4i", 0.2606, 0, 0.1886], ["O", "8j", 0.0396, 0.2577, 0.3011]], "relaxed_in": "r²SCAN", "starting_structure": "a calculated one from the Open Quantum Materials Database"}, "ground_state": {"method": "r²SCAN", "program": "our DFT code", "energy_above_hull_meV_per_atom": 0, "magnetic_order": "none"}, "notes_on_the_results": {"notes": ["The remaining notes are on the crystal's structure and ground state.", "The crystal's relaxation began in space group P-1 with 10 atoms in the primitive cell, and ended within 0.03 Å of the higher symmetry of space group C2/m.", "In r²SCAN, a gap as narrow as this crystal's is often half the real one, or less."]}, "run_times": {"this_property": ["Our DFT code, r²SCAN single point with Bader charges (10 atoms, 6×6×6 k-mesh): 7 s on 16 vCPUs (AMD EPYC)."]}}